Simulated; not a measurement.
{"formula": "FePtCl6·6H2O", "space_group": "P-1", "property": "relaxed structure and formation energy", "method": {"name": "r²SCAN+U+rVV10 (U = 2.5 eV on Fe)", "program": "dft", "known_error": "On molecular and organic crystals with hydrogen in our tests, none with a Hubbard U, it put 14 formation energies 0.1 eV per atom below their measured enthalpies, and made volumes 5% too small, on average. Its competing phases and elements may have used any of our builds. Put on one zero, their energies agreed within 0.13 meV per atom in nine of ten, but about one magnetic run in fifty ended in another state."}, "notes": ["A learned potential took the relaxation's first steps, and DFT finished it. No distortion of lower symmetry was looked for, except any that an order of spins or orbitals brings, so the crystal may be unstable against one.", "The values with spin–orbit coupling rest on a further run, with no atom moved and the spins started along c. All the others leave it out.", "The hull is built from a list of measured and predicted phases of these elements, in the same method. Most of those were relaxed by a learned potential and then loosely by DFT, which in a few left the potential's cell as it was.", "The energies of the metals with a U, and of O₂, F₂ and Cl₂, each have a shift that is fitted to measured formation enthalpies.", "The formation energy leaves out zero-point energy, which matters with so much hydrogen.", "A label such as O1 counts that element's sites, in the structure's order.", "The crystal's structure is within 0.1 Å of space group R-3.", "Our list of phases has no other structure of this formula, so none was compared.", "In our tests on oxides, the gap in r²SCAN with a U missed measured ones by 0.5 eV on average, and was about as often too wide as too narrow.", "r²SCAN+U+rVV10 can choose the wrong magnetic order, or give one to a crystal that really has none.", "With a U, an order of the d orbitals can distort a crystal far more than it really does."], "caution": "Some of these results are doubtful; see the notes after them.", "structure": {"cell": {"a": 6.886, "b": 6.915, "c": 6.921, "alpha": 95.68, "beta": 95.24, "gamma": 95.72}, "sites": [["Fe", "1a", 0, 0, 0], ["Pt", "1h", 0.5, 0.5, 0.5], ["O", "2i", 0.0522, 0.8881, 0.7181], ["O", "2i", 0.1067, 0.2893, 0.9507], ["O", "2i", 0.2894, 0.9477, 0.1085], ["H", "2i", 0.0561, 0.1612, 0.3805], ["H", "2i", 0.1541, 0.8011, 0.7052], ["H", "2i", 0.1583, 0.3861, 0.0598], ["H", "2i", 0.1961, 0.3005, 0.8503], ["H", "2i", 0.3007, 0.8546, 0.2044], ["H", "2i", 0.3882, 0.0579, 0.1515], ["Cl", "2i", 0.2076, 0.5793, 0.3465], ["Cl", "2i", 0.3409, 0.2076, 0.5754], ["Cl", "2i", 0.4229, 0.6539, 0.7937]], "relaxed_in": "r²SCAN+U+rVV10 (U = 2.5 eV on Fe)", "before_relaxation": {"source": "a calculated one from the Materials Project", "space_group": "R-3", "cell": {"a": 10.77, "c": 10.893}, "sites": [["Fe", "3a", 0, 0, 0], ["Pt", "3b", 0, 0, 0.5], ["O", "18f", 0.0052, 0.1674, 0.1124], ["H", "18f", 0.026, 0.8529, 0.8014], ["H", "18f", 0.0685, 0.4907, 0.7755], ["Cl", "18f", 0.0482, 0.1978, 0.624]]}}, "values": {"formation_energy_eV_per_atom": -1.042, "energy_above_hull_meV_per_atom": 0, "band_gap_eV": 0.91, "gap_is_direct": true, "least_direct_gap_eV": 0.91, "density_g_per_cm3": 2.92, "volume_Å3_per_atom": 12.48, "magnetic_order": "ferromagnetic", "kind_of_order_is_decided_in_this_method": false, "net_moment_μB_per_formula_unit": 4.0, "formation_energy_with_spin_orbit_eV_per_atom": -1.044, "band_gap_with_spin_orbit_eV": 0.94, "dimensions_of_bonding": 0, "is_polar": false, "nearest_neighbours_Å": {"O–H": 0.97, "Fe–O": 2.1, "H–Cl": 2.25, "Pt–Cl": 2.33}, "neighbours": {"Fe": "6 O (2 at 2.10, 2 at 2.13 and 2 at 2.14 Å) [FeO₆ octahedron]", "Pt": "6 Cl at 2.33 Å [PtCl₆ octahedron]", "O1, O2 and O3": "2 H at 0.97 Å (107° apart) and 1 Fe at 2.10 to 2.14 Å", "H1, H2, H3, H4 and H5": "1 O at 0.97 Å, facing 1 Cl at 2.25 to 2.29 Å (O–H···Cl 155 to 165°)", "H6": "1 O at 0.97 Å, facing 1 Cl at 2.25 Å (O–H···Cl 168°)", "Cl1, Cl2 and Cl3": "2 H at 2.25 to 2.29 Å (bonded to other atoms) and 1 Pt at 2.33 Å"}, "lowest_mixture_of_other_formulas": [{"formula": "PtCl4·4H2O", "space_group": "Cc", "share_of_atoms": 0.654, "formation_energy_eV_per_atom": -0.955, "structure_is_by_analogy": true}, {"formula": "FeCl2·2H2O", "space_group": "C2/m", "share_of_atoms": 0.346, "formation_energy_eV_per_atom": -1.159, "structure_is_from": "the Materials Project"}], "energy_above_that_mixture_meV_per_atom": -16}, "measured": ["Measured on FePtCl6(H2O)6 (R-3): density 2.714 g/cm³ (given as specific gravity).", "Measured on FePtCl6(H2O)6 (R-3): density 2.714 g/cm³.", "Measured on FeH12PtCl6O6 (R-3): volume 13.31 Å³/atom (293 K, diffraction)."], "notes_on_the_results": {"notes": ["The lowest orders that were compared lie within 1 meV per magnetic atom of each other, so in this method the crystal would order only below about 10 K, if at all, unless other pairs of spins couple more strongly.", "The crystal's relaxation began in space group R-3 with 26 atoms in the primitive cell, and didn't keep that symmetry.", "The strongest bonds, judged by their lengths, form separate FeO₆H₁₂ and PtCl₆ groups, and the shortest contact between those is H–Cl at 2.25 Å. Between atoms other than H it is O–Cl at 3.10 Å.", "The formation energy is relative to Fe's fitted energy, fcc Pt, O₂'s fitted energy, H₂ molecules and Cl₂'s fitted energy.", "The magnetic order is undecided, since the lowest states are too close to rank with confidence.", "Occupations of the d shells' natural orbitals, out of 1 for each spin, with U = 2.5 eV on Fe: Fe, majority 1.00 × 3, 0.99 × 2 and minority 0.99, 0.10, 0.08, 0.02 × 2.", "The electrons with a U may settle in several states, and this is the lowest that a search found in this cell. The orbitals with a U have less symmetry than the starting structure, and the atoms were free to follow.", "The band gap is direct, at the zone-boundary point k = (0.5, −0.5, 0). Both edges of the gap belong to the minority spin. The valence bands are as high at the zone-boundary point k = (0.5, −0.5, 0.5), to within 0.01 eV. Here k is in the reciprocal axes of the conventional cell."]}, "run_times": {"relaxation_and_ground_state": ["The learned potential PET-OMat, first guess at the structure, which DFT may not use (26 atoms): 9 s on 4 vCPUs (AMD EPYC).", "r²SCAN+U+rVV10 single point (26 atoms, 54 k-points, spin-polarised): 21 s on 16 vCPUs (Intel Xeon).", "r²SCAN+U+rVV10 search for the lowest filling of the orbitals (26 atoms, 2×2×2 k-mesh, spin-polarised, light settings): 6.6 min on 4 vCPUs (Intel Xeon).", "r²SCAN+U+rVV10 search for the lowest filling of the orbitals, 2 runs (26 atoms, 12 k-points, spin-polarised, light settings): 94 s to 2.8 min each on 16 vCPUs (Intel Xeon).", "r²SCAN+U+rVV10 single point, 19 runs: from 8 s (26 atoms, 40 k-points, light settings) to 1.7 min (52 atoms, 20 k-points, spin-polarised, light settings) on 16 vCPUs, summing to 14 min.", "r²SCAN+U+rVV10 relaxation, 6 runs (spin-polarised): from 60 s (26 atoms, 72 k-points, 3 steps) to 6.7 min (26 atoms, 54 k-points, 25 steps) on 16 vCPUs (Intel Xeon), summing to 15 min.", "r²SCAN+U+rVV10 single point with band energies, 3 runs (26 atoms, spin-polarised): from 32 s (40 k-points, bands at 19 k-points) to 96 s (128 k-points, bands at 55 k-points) on 16 vCPUs (Intel Xeon), summing to 3.1 min.", "r²SCAN+U+rVV10+SOC single point with band energies (26 atoms, 40 k-points, bands at 19 k-points): 90 s on 16 vCPUs (Intel Xeon).", "Together these used 11 vCPU-hours."]}}